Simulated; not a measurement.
{"formula": "S", "space_group": "Fddd", "property": "spin–orbit splittings at the band edges", "method": {"name": "r²SCAN with spin–orbit coupling", "program": "dft", "known_error": "In our tests on 11 semiconductors with no atom heavier than tellurium, r²SCAN's split-off energies were typically 5% under the measured ones (in Carrier and Wei, arXiv:cond-mat/0403409), while its gaps are usually too narrow, and its spin splittings have had only one test against measurement (Sakano et al., arXiv:1205.3005)."}, "notes": ["The bands, and so the gap, were made self-consistent with spin–orbit coupling, with no atom moved.", "The crystal has an inversion, which with time reversal keeps every level twofold, so no band's spins are split.", "Coordinates of k are in the reciprocal axes of the conventional cell.", "The remaining notes are on the crystal's structure and ground state.", "A crystal with this formula and space group has been made, but this one began from another, predicted structure, and needn't have the same arrangement of atoms.", "The gap in r²SCAN+rVV10 is typically 20 to 30% too narrow, by our tests."], "values": {"r²SCAN_gap_without_the_coupling_eV": 1.79, "r²SCAN_gap_with_the_coupling_eV": 1.79, "valence_top_at": "Γ", "conduction_bottom_at": "near k = (0, 0.33, 0)", "valence_spin_splitting_meV": 0, "valence_spin_splitting_coefficient_α_eV_Å": 0, "conduction_spin_splitting_meV": 0, "conduction_spin_splitting_coefficient_α_eV_Å": 0}, "measured": ["Measured on S (native sulfur, Fddd): band gap 2.6 eV (approximate).", "Measured on S (orthorhombic, Fddd): band gap 2.6 eV."], "structure": {"origin_choice": 2, "cell": {"a": 4.848, "b": 11.63, "c": 18.46}, "sites": [["S", "16f", 0.125, 0.2749, 0.125], ["S", "16g", 0.125, 0.125, 0.3113]], "relaxed_in": "r²SCAN+rVV10", "starting_structure": "a calculated one from the Alexandria database"}, "ground_state": {"method": "r²SCAN+rVV10", "program": "dft", "energy_above_hull_meV_per_atom": 86, "magnetic_order": "none"}, "notes_on_the_results": {"notes": ["Without the coupling, neither edge is a threefold level that lies clear of the other bands, so no split-off energy is given.", "The remaining notes are on the crystal's structure and ground state.", "Another structure of this formula, a measured one (COD 9011362) in space group Fddd too, made of separate S₈ molecules, lies 86 meV per atom below the crystal."]}, "run_times": {"this_property": ["r²SCAN single point, 2 runs (8 atoms): 6 s (48 k-points) and 9 s (160 k-points) on 4 vCPUs (Intel Xeon).", "r²SCAN single point with band energies, 2 runs (8 atoms, 48 k-points): 7 s (bands at 16 k-points) and 12 s (bands at 72 k-points) on 4 vCPUs (Intel Xeon).", "r²SCAN+SOC single point with band energies (8 atoms, 48 k-points, with a search for the band edges over many further k-points): 6 s on 16 vCPUs (Intel Xeon).", "Together these used 3.9 vCPU-minutes."]}}